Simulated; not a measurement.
{"material": "P4₂/mnm TaO₂(100) on R-3m HgIn(01-12)", "family": "joints between two conductors", "design": {"substrate": "HgIn", "film": "TaO2", "fit": 1}, "method": "One abrupt interface between two stoichiometric slabs in vacuum, at 0 K, with the film strained to the substrate. Indices are on the axes of each space group's standard setting. Each crystal was relaxed beforehand in r²SCAN+rVV10 in VASP. The learned potential PET-MAD ranked its faces and endings, and with D3 chose the arrangement, and but for magnetic metals and some other magnets set the film's thinning and inner displacements and each slab's far face, which DFT holds as they are. r²SCAN+rVV10 in our DFT code (PAW, 480 eV, dipole correction) relaxed up to 6 Å on each side of the interface, and the same atoms of each slab alone, for up to three pairs of endings. The values are those of the pair with the highest work of separation less the cost of its two cuts, which is the potential's less what the bare slabs gain in DFT.", "check_against_measurements": {"summary": "The works were compared with published values for 30 pairs. The 6 pairs of solid elements, whose values rest on estimated surface energies, were 0.27 J/m² off (root mean square), but the 24 of a metal on a carbide, nitride or boride, mostly measured as liquid drops and then raised by 28% (the median by which the solid metals' calculated surface energies exceed their liquids' measured surface tensions), were 1.3 J/m² too high on average, and their differences hardly beat predicting none (1.15 against 1.26 J/m²). The work functions of 41 faces, nearly all of elements, were 0.31 eV off, and 0.11 eV too low on average. Works between other compounds, and the distance, are unchecked. About a fifth of the library was added after this comparison: most of its magnets, ordered alloys and semimetals, every crystal of over 24 atoms, and those with Pr, Nd or a noble gas.", "properties": {"work of separation": {"bar": "missed, with an error in a change of 1.18 J/m², against a bar of 0.45 and 1.44 for predicting no change", "least_change_taken_as_resolved": "1.45 J/m²"}, "contact potential": {"bar": "missed, with an error in a change of 0.41 eV, against a bar of 0.30 and 0.82 for predicting no change", "least_change_taken_as_resolved": "0.45 eV"}}}, "warnings": ["Nothing tests how far the two crystals would react in time, or whether this interface could be grown. Other faces, endings or oxygen contents can give very different values."], "substrate": {"formula": "HgIn", "space_group": "R-3m", "lattice_lengths_A": [3.67, 3.67, 12.975], "face": "(01-12)", "cells_in_the_ending": 1, "outer_planes_before_relaxing": "HgIn, HgIn at 2.9 Å", "on_the_relaxed_bare_face": "each element's outermost atom lies at a depth of 0.0 Å for Hg and 0.4 Å for In", "bare_work_function_eV": 4.07}, "film": {"formula": "TaO2", "space_group": "P4_2/mnm", "lattice_lengths_A": [4.948, 4.948, 2.853], "face": "(100)", "cells_in_the_ending": 1, "outer_planes_before_relaxing": "O, Ta at 1.1 Å, O at 2.1 Å, O at 2.5 Å", "on_the_relaxed_bare_face": "each element's outermost atom lies at a depth of 0.0 Å for O and 1.3 Å for Ta", "note": "The lattice lengths are the unstrained crystal's, and the bare levels the strained film's.", "bare_work_function_eV": 4.92}, "fit": "4 cells of TaO₂(100) on 3 of HgIn(01-12), with [010] along [01-1-1], in 53.0 Å² and 90 atoms; the film is strained by −2.7% and −3.5% in the plane and +3.5% along its normal", "values": {"work_of_separation_J_per_m2": 0.55, "shortest_distance_across_A": 2.3, "contact_potential_eV": 0.85}, "standard_errors": {}, "definitions": {"work_of_separation_J_per_m2": "The energy to part the interface into two relaxed slabs, with the film still strained.", "shortest_distance_across_A": "The shortest distance between an atom of the substrate and one of the film.", "contact_potential_eV": "The film's work function less the substrate's, on the bare faces that join."}, "search": ["the learned potential PET-MAD, with D3's dispersion, relaxed 32 placings, and has a work of separation of 0.51 J/m² for this one", "HgIn ends, before relaxing and in one cell of its face, in HgIn, HgIn at 2.9 Å", "TaO₂ ends, before relaxing and in one cell of its face, in O, Ta at 1.1 Å, O at 2.1 Å, O at 2.5 Å"], "other_endings": [], "bonding": "shortest distance across 2.30 Å (O–In, the film's atom first); contacts within 1.17 times their covalent radii and 0.7 Å of both atoms' shortest: O–In 5.7 per nm² at 2.30–2.33 Å", "structure": {"cell_A": [[0.0, 4.816, 0.0], [-11.01, 0.0, 0.0], [0.0, 0.0, 40.32]], "symbols": "Hg In Hg In Hg In Hg In Hg In Hg In Hg In Hg In Hg In Hg In Hg In Hg In Hg In Hg In Hg In O Ta O O Ta O O Ta O O Ta O O Ta O O Ta O O Ta O O Ta O O Ta O O Ta O O Ta O O Ta O O Ta O O Ta O O Ta O O Ta O O Ta O O Ta O O Ta O O Ta O", "substrate_atoms": 30, "positions_from_the_learned_potential_A": [[-7.33, 4.58, 6.91], [-5.49, 2.18, 7.23], [-5.52, 0.67, 9.87], [-7.35, 3.11, 9.95], [-7.34, 2.02, 12.71], [-5.5, 4.43, 12.71], [-5.12, 3.29, 15.51], [-6.95, 0.91, 15.51], [-7.52, 4.27, 18.32], [-5.72, 1.88, 18.51], [-3.66, 4.58, 6.91], [-1.82, 2.18, 7.23], [-1.85, 0.67, 9.87], [-3.68, 3.11, 9.95], [-3.67, 2.02, 12.71], [-1.84, 4.43, 12.71], [-1.42, 3.3, 15.6], [-3.24, 0.89, 15.48], [-3.95, 4.28, 18.26], [-2.2, 1.88, 18.58], [-11.0, 4.58, 6.91], [-9.16, 2.18, 7.23], [-9.19, 0.67, 9.87], [-0.01, 3.11, 9.95], [0.0, 2.02, 12.71], [-9.17, 4.43, 12.71], [-8.8, 3.31, 15.58], [-10.61, 0.91, 15.54], [-0.27, 4.29, 18.43], [-9.34, 1.89, 18.63], [-2.84, 0.85, 33.41], [-1.46, 1.32, 32.14], [-2.84, 2.67, 31.5], [-1.47, 0.1, 30.7], [-2.84, 3.67, 29.72], [-1.47, 2.46, 28.77], [-2.84, 0.08, 28.2], [-1.46, 1.25, 27.18], [-2.85, 2.43, 26.19], [-1.48, 0.06, 25.61], [-2.78, 3.64, 24.64], [-1.46, 2.35, 23.69], [-2.88, 4.61, 22.84], [-1.47, 1.13, 22.24], [-2.82, 1.67, 20.89], [-5.59, 0.85, 33.41], [-4.21, 1.32, 32.14], [-5.59, 2.67, 31.5], [-4.22, 0.1, 30.7], [-5.59, 3.67, 29.72], [-4.22, 2.46, 28.77], [-5.6, 0.08, 28.2], [-4.22, 1.25, 27.18], [-5.59, 2.43, 26.19], [-4.22, 0.01, 25.56], [-5.66, 3.63, 24.64], [-4.22, 2.4, 23.69], [-5.58, 4.64, 22.85], [-4.22, 1.2, 22.23], [-5.6, 1.71, 20.87], [-8.34, 0.85, 33.41], [-6.96, 1.32, 32.14], [-8.34, 2.67, 31.5], [-6.97, 0.1, 30.7], [-8.35, 3.67, 29.72], [-6.97, 2.46, 28.77], [-8.35, 0.08, 28.2], [-6.97, 1.25, 27.18], [-8.35, 2.44, 26.2], [-6.97, 0.06, 25.6], [-8.27, 3.64, 24.65], [-6.98, 2.35, 23.65], [-8.36, 4.62, 22.85], [-6.97, 1.15, 22.19], [-8.41, 1.68, 20.92], [-0.09, 0.85, 33.41], [-9.72, 1.32, 32.14], [-0.09, 2.67, 31.5], [-9.72, 0.1, 30.7], [-0.09, 3.67, 29.72], [-9.72, 2.46, 28.77], [-0.09, 0.08, 28.2], [-9.72, 1.25, 27.18], [-0.09, 2.44, 26.21], [-9.72, 0.01, 25.55], [-0.17, 3.64, 24.66], [-9.73, 2.42, 23.75], [-0.06, 4.62, 22.87], [-9.71, 1.2, 22.31], [-0.07, 1.7, 20.99]], "relaxed_positions_A": [[-7.33, 4.58, 6.91], [-5.49, 2.18, 7.23], [-5.52, 0.67, 9.87], [-7.35, 3.11, 9.95], [-7.34, 2.02, 12.71], [-5.5, 4.43, 12.71], [-5.37, 3.23, 15.55], [-7.23, 0.86, 15.42], [-7.43, 4.31, 18.33], [-5.64, 1.91, 18.54], [-3.66, 4.58, 6.91], [-1.82, 2.18, 7.23], [-1.85, 0.67, 9.87], [-3.68, 3.11, 9.95], [-3.67, 2.02, 12.71], [-1.84, 4.43, 12.71], [-1.63, 3.25, 15.65], [-3.47, 0.83, 15.39], [-3.88, 4.31, 18.25], [-2.11, 1.91, 18.51], [-11.0, 4.58, 6.91], [-9.16, 2.18, 7.23], [-9.19, 0.67, 9.87], [-0.01, 3.11, 9.95], [0.0, 2.02, 12.71], [-9.17, 4.43, 12.71], [-9.06, 3.27, 15.73], [-10.81, 0.85, 15.41], [-0.21, 4.31, 18.53], [-9.34, 1.91, 18.65], [-2.82, 0.83, 33.34], [-1.44, 1.31, 32.07], [-2.82, 2.65, 31.43], [-1.44, 0.08, 30.62], [-2.82, 3.65, 29.65], [-1.44, 2.44, 28.7], [-2.82, 0.07, 28.13], [-1.44, 1.23, 27.11], [-2.84, 2.43, 26.11], [-1.45, 0.1, 25.5], [-2.76, 3.64, 24.59], [-1.43, 2.39, 23.55], [-2.88, 4.61, 22.8], [-1.49, 1.14, 22.14], [-2.79, 1.61, 20.72], [-5.57, 0.83, 33.34], [-4.19, 1.31, 32.07], [-5.57, 2.65, 31.43], [-4.2, 0.08, 30.62], [-5.57, 3.65, 29.65], [-4.2, 2.44, 28.7], [-5.57, 0.07, 28.13], [-4.19, 1.23, 27.11], [-5.56, 2.44, 26.11], [-4.19, 0.03, 25.49], [-5.63, 3.64, 24.58], [-4.21, 2.44, 23.58], [-5.56, 4.71, 22.81], [-4.15, 1.23, 22.16], [-5.58, 1.74, 20.83], [-8.32, 0.83, 33.34], [-6.94, 1.31, 32.07], [-8.32, 2.65, 31.43], [-6.95, 0.08, 30.62], [-8.32, 3.65, 29.65], [-6.95, 2.44, 28.7], [-8.32, 0.07, 28.13], [-6.95, 1.23, 27.11], [-8.33, 2.43, 26.11], [-6.94, 0.09, 25.5], [-8.26, 3.64, 24.6], [-6.93, 2.39, 23.53], [-8.34, 4.6, 22.8], [-7.01, 1.16, 22.11], [-8.4, 1.64, 20.75], [-0.06, 0.83, 33.34], [-9.69, 1.31, 32.07], [-0.06, 2.65, 31.43], [-9.7, 0.08, 30.62], [-0.07, 3.65, 29.65], [-9.7, 2.44, 28.7], [-0.07, 0.07, 28.13], [-9.7, 1.23, 27.11], [-0.05, 2.45, 26.13], [-9.69, 0.03, 25.49], [-0.14, 3.64, 24.6], [-9.71, 2.44, 23.65], [-0.05, 4.68, 22.83], [-9.65, 1.22, 22.23], [-0.05, 1.79, 20.96]], "largest_force_eV_per_A": 0.047}, "run_times": ["structure search with the learned potential PET-MAD and D3 (90 atoms): 199 s on 16 vCPUs (AMD EPYC).", "r²SCAN+rVV10 relaxation of a slab in our DFT code, 3 runs (30 to 90 atoms): 44 to 431 s each on 16 vCPUs (Intel Xeon).", "r²SCAN+rVV10 single point of a slab in our DFT code, 3 runs (30 to 90 atoms): 57 to 317 s each on 16 vCPUs (Intel Xeon)."]}